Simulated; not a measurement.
{"formula": "CsNa2NbO4", "space_group": "I-42m", "property": "orbital make-up of the electronic states", "method": {"name": "r²SCAN, with Löwdin's projections of the states", "program": "our DFT code", "known_error": "In our tests on 61 crystals, our DFT code and VASP agreed within 0.05 eV on a centre and 1 point on a share nine times in ten, but another choice of orbitals often changes a share by 10 to 60% of itself, and typically moves a centre by 0.1 eV, or by 0.3 for an early metal's d and 0.7 for a metal's p."}, "notes": ["Our DFT code projects the states on free atoms' orbitals, made orthogonal by Löwdin's method, and our own script averages over energy, so counts and shares are approximate.", "A shell's centre is the mean energy of the middle 80% of its filled states, over all its element's atoms, and its marks are the means around their 10% and 90% points. Its count includes its share of the bonds, so a formally empty shell has one too.", "What a shell has below the lowest energy that is counted, as in the 2s bands of N, O and F, is left out, so its count can be short.", "Energies are from the valence-band top, and states are counted down to −12 eV, or −17 for Cs 5p. A shell may have gaps between its marks, so its centre is a mean and needn't be a level. Weight in a distant band can pull a mark far out, and the centre too.", "The shares of the highest filled and the lowest empty state are means over any states that are degenerate with them. Those within 0.3 eV can differ, since a flatter band nearby can outweigh that state.", "The empty d shell of Cs isn't projected on, so the other atoms' shares take in part of that weight.", "These states are calculated without spin–orbit coupling, which would split Cs 5p.", "The remaining notes are on the crystal's structure and ground state.", "In a wide-gap oxide of Ti, V, Nb, Ta, Mo or W, the gap in r²SCAN is typically 0 to 15% below the measured edge of absorption, by our tests."], "caution": "Some of these results are doubtful; see the notes after them.", "structure": {"cell": {"a": 6.006, "c": 7.944}, "sites": [["Cs", "2a", 0, 0, 0], ["Na", "4d", 0, 0.5, 0.25], ["Nb", "2b", 0, 0, 0.5], ["O", "8i", 0.1768, 0.1768, 0.3624]], "relaxed_in": "r²SCAN", "starting_structure": "a calculated one from the Alexandria database"}, "values": {"filled_shells": {"Cs 5p": {"electrons_per_atom": 5.9, "centre_eV": -6.12, "lower_mark_eV": -6.2, "upper_mark_eV": -5.0}, "Nb 4d": {"electrons_per_atom": 2.7, "centre_eV": -2.27, "lower_mark_eV": -2.6, "upper_mark_eV": -1.9}, "O 2p": {"electrons_per_atom": 5.0, "centre_eV": -1.15, "lower_mark_eV": -2.4, "upper_mark_eV": -0.2}}, "shares_within_0.3_eV_of_the_valence_band_top_percent": {"O 2p": 95, "the rest": 5}, "shares_within_0.3_eV_of_the_conduction_band_bottom_percent": {"Nb 4d": 3, "O 2p": 2, "the rest": 95}, "shares_of_the_highest_filled_state_percent": {"O 2p": 95, "the rest": 5}, "shares_of_the_lowest_empty_state_percent": {"O 2p": 2, "Nb 4d": 2, "the rest": 97}}, "ground_state": {"method": "r²SCAN", "program": "our DFT code", "energy_above_hull_meV_per_atom": 44, "magnetic_order": "none"}, "notes_on_the_results": {"notes": ["The highest energy at which Cs 5p holds most of the states is −5.92 eV, and the next band begins 3.15 eV above that.", "The rest of the states lies in shells that aren't named, such as most elements' outer s, or in no orbital, as between the atoms. At the conduction-band bottom it is so large that the named shells are a poor description. Most metals' empty p shells aren't projected on, so their neighbours' counts and shares take in part of that weight."]}, "run_times": {"this_property": ["Our DFT code, r²SCAN single point with density of states (8 atoms, 6×6×6 k-mesh, 13×13×13 k-mesh for the density of states): 21 s on 16 vCPUs (Intel Xeon)."]}}